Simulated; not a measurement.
{"formula": "ScAlTeO6", "space_group": "P-31c", "property": "quasiparticle band gap", "method": {"name": "G₀W₀ from r²SCAN, without phonons or spin–orbit coupling, but for the values that name the coupling", "program": "dft", "known_error": "In our tests on 25 oxides such as SnO₂, CaO and LaAlO₃, G₀W₀ from r²SCAN missed 12 measured band gaps by 0.4 eV on average, either way, and lay 0.3 above 13 edges of absorption."}, "notes": ["For the gap with spin–orbit coupling, each band edge is moved as the coupling moves it in r²SCAN.", "Excitons absorb light below this gap: by some tens of meV in a covalent semiconductor, by up to several tenths of an eV in an oxide, and by 1 to 4 eV where molecular ions or separate groups, such as NO₂⁻ or VO₄³⁻, hold them.", "The DFT code gives the quasiparticle levels, and our own scripts extrapolate them in plane waves and k-points and interpolate them onto a denser mesh of k-points.", "Coordinates of k are in the reciprocal axes of the conventional cell."], "values": {"band_gap_eV": 6.31, "gap_type": "indirect", "valence_top_at": "near k = (0.33, 0, 0)", "conduction_bottom_at": "M", "least_direct_gap_eV": 6.41, "least_direct_gap_at": "near k = (0.45, 0, 0)", "numerical_error_eV": 0.07, "quasiparticle_weight_at_valence_top": 0.78, "quasiparticle_weight_at_conduction_bottom": 0.81, "gap_between_the_same_states_in_r²SCAN_eV": 4.0, "gap_between_the_same_states_with_bare_exchange_eV": 15.4, "band_gap_with_spin_orbit_eV": 6.32, "least_direct_gap_with_spin_orbit_eV": 6.42}, "structure": {"cell": {"a": 4.957, "c": 9.149}, "sites": [["Sc", "2b", 0, 0, 0], ["Al", "2c", "1/3", "2/3", 0.25], ["Te", "2d", "2/3", "1/3", 0.25], ["O", "12i", 0.0026, 0.355, 0.1361]], "relaxed_in": "r²SCAN", "starting_structure": "a calculated one from the Alexandria database"}, "ground_state": {"method": "r²SCAN", "program": "dft", "energy_above_hull_meV_per_atom": 24, "band_gap_eV": 4.0, "band_gap_with_spin_orbit_eV": 4.01, "magnetic_order": "none"}, "notes_on_the_results": {"notes": ["At their nearest, the two edges' k-points lie 0.26 Å⁻¹ apart.", "On 32 k-points, with the screening and the empty bands cut off at 100 eV, G₀W₀'s gap is an unconverged 6.13 eV. Extrapolating the mesh, from 18 and 32 points, changes that by −0.01 eV. Extrapolating the basis, by runs with harder PAW files and cutoffs of up to 260 eV on a coarser mesh, and by a remainder that is fitted to higher cutoffs in small cells, changes it by +0.20 eV. An edge lies between the mesh's points, where the correction is interpolated. The numerical error is about ±0.07 eV, mostly from the basis.", "Spin–orbit coupling changes r²SCAN's gap by under 0.02 eV."]}, "run_times": {"this_property": ["G₀W₀@r²SCAN quasiparticle energies with their ground state, 5 runs (18 atoms): from 10 s (4 k-points, 508 bands, 100 eV screening cutoff) to 59 s (32 k-points, 508 bands, 100 eV screening cutoff) on 4 vCPUs (Intel Xeon), summing to 2.8 min.", "G₀W₀@r²SCAN quasiparticle energies with their ground state (18 atoms, 4 k-points, 1,927 bands, 260 eV screening cutoff): 28 s on 16 vCPUs (Intel Xeon).", "r²SCAN single point with band energies, 2 runs (18 atoms, 75 k-points): 7 s (bands at 3 k-points) and 10 s (bands at 8 k-points) on 4 vCPUs (Intel Xeon).", "r²SCAN+SOC single point with band energies (18 atoms, 75 k-points, with a search for the band edges over many further k-points): 20 s on 16 vCPUs (Intel Xeon).", "Together these used 25 vCPU-minutes."]}}